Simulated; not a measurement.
{"formula": "K2BiInO4", "space_group": "P2/m", "property": "orbital make-up of the electronic states", "method": {"name": "r²SCAN, with Löwdin's projections of the states", "program": "our DFT code", "known_error": "In our tests on 61 crystals, our DFT code and VASP agreed within 0.05 eV on a centre and 1 point on a share nine times in ten, but another choice of orbitals often changes a share by 10 to 60% of itself, and typically moves a centre by 0.1 eV, or by 0.3 for an early metal's d and 0.7 for a metal's p."}, "notes": ["Our DFT code projects the states on free atoms' orbitals, made orthogonal by Löwdin's method, and our own script averages over energy, so counts and shares are approximate.", "A shell's centre is the mean energy of the middle 80% of its filled states, over all its element's atoms, and its marks are the means around their 10% and 90% points. Its count includes its share of the bonds, so a formally empty shell has one too.", "What a shell has below the lowest energy that is counted, as in the 2s bands of N, O and F, is left out, so its count can be short.", "Energies are from the valence-band top, and states are counted down to −12 eV, or −17 for K 3p, Bi 6s and In 5s. A shell may have gaps between its marks, so its centre is a mean and needn't be a level. Weight in a distant band can pull a mark far out, and the centre too.", "The shares of the highest filled and the lowest empty state are means over any states that are degenerate with them. Those within 0.3 eV can differ, since a flatter band nearby can outweigh that state.", "The rest of the states lies in shells that aren't named, such as most elements' outer s, or in no orbital, as between the atoms. Most metals' empty p shells aren't projected on, so their neighbours' counts and shares take in part of that weight.", "These states are calculated without spin–orbit coupling, which would split Bi 6p and In 5p.", "The remaining notes are on the crystal's structure and ground state.", "The gap of an oxide of Zn, Cd, In or tetravalent Sn in r²SCAN is often half the real one.", "With spin–orbit coupling a gap in r²SCAN is usually too narrow, so it needn't be nearer the real one than the gap without."], "structure": {"cell": {"a": 6.024, "b": 3.447, "c": 6.463, "beta": 107.77}, "sites": [["K", "1a", 0, 0, 0], ["K", "1e", 0.5, 0.5, 0], ["Bi", "1f", 0, 0.5, 0.5], ["In", "1g", 0.5, 0, 0.5], ["O", "2m", 0.2533, 0, 0.6961], ["O", "2n", 0.2858, 0.5, 0.3115]], "relaxed_in": "r²SCAN", "starting_structure": "a calculated one from the Alexandria database"}, "values": {"filled_shells": {"K 3p": {"electrons_per_atom": 5.9, "centre_eV": -13.52, "lower_mark_eV": -14.1, "upper_mark_eV": -13.0}, "Bi 6s": {"electrons_per_atom": 1.8, "centre_eV": -8.72, "lower_mark_eV": -10.0, "upper_mark_eV": -0.3}, "Bi 6p": {"electrons_per_atom": 1.4, "centre_eV": -4.0, "lower_mark_eV": -4.8, "upper_mark_eV": -2.9}, "In 5s": {"electrons_per_atom": 0.6, "centre_eV": -5.34, "lower_mark_eV": -5.7, "upper_mark_eV": -4.9}, "In 5p": {"electrons_per_atom": 0.7, "centre_eV": -3.65, "lower_mark_eV": -4.8, "upper_mark_eV": -2.6}, "O 2p": {"electrons_per_atom": 5.0, "centre_eV": -2.7, "lower_mark_eV": -4.8, "upper_mark_eV": -1.2}}, "shares_within_0.3_eV_of_the_valence_band_top_percent": {"O 2p": 79, "Bi 6s": 18, "the rest": 3}, "shares_within_0.3_eV_of_the_conduction_band_bottom_percent": {"Bi 6p": 51, "O 2p": 16, "In 5p": 9, "the rest": 24}, "shares_of_the_highest_filled_state_percent": {"O 2p": 79, "Bi 6s": 19, "the rest": 2}, "shares_of_the_lowest_empty_state_percent": {"Bi 6p": 52, "O 2p": 15, "In 5p": 10, "the rest": 24}}, "ground_state": {"method": "r²SCAN", "program": "our DFT code", "energy_above_hull_meV_per_atom": 82, "magnetic_order": "none"}, "notes_on_the_results": {"notes": ["The highest energy at which K 3p holds most of the states is −12.91 eV, and the next band begins 2.85 eV above that."]}, "run_times": {"this_property": ["Our DFT code, r²SCAN single point with density of states (8 atoms, 140 k-points, 1,440-point k-mesh for the density of states): 37 s on 16 vCPUs (Intel Xeon)."]}}